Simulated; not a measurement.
{"formula": "NbP4O12", "space_group": "C2/c", "property": "band gap and magnetic moments under pressure", "method": {"name": "r²SCAN, from cells of slightly less and more volume with the shape and atoms relaxed, at 0 K", "program": "dft", "known_error": "In our tests of r²SCAN on nine mostly stiff crystals without moments, the gap's dE/d ln V was on average 1.0 eV from the measured one and its dE/dP 7 meV per GPa, though a soft crystal's error per GPa can be many times that, and those tests say nothing of a magnet's slopes."}, "notes": ["The remaining notes are on the crystal's structure and ground state.", "r²SCAN can choose the wrong magnetic order, or give one to a crystal that really has none."], "caution": "Some of these results are doubtful; see the notes after them.", "structure": {"cell": {"a": 12.142, "b": 8.369, "c": 10.355, "beta": 121.42}, "sites": [["Nb", "4e", 0, 0.0547, 0.25], ["P", "8f", -0.0004, 0.2638, 0.9729], ["P", "8f", 0.2009, 0.4844, 0.1871], ["O", "8f", 0.0249, 0.2327, 0.4017], ["O", "8f", 0.0281, 0.1245, 0.9058], ["O", "8f", 0.1177, 0.3847, 0.0329], ["O", "8f", 0.1133, 0.3615, 0.6603], ["O", "8f", 0.1856, 0.0431, 0.3251], ["O", "8f", 0.2293, 0.4024, 0.3247]], "relaxed_in": "r²SCAN", "starting_structure": "a calculated one from the Alexandria database"}, "values": {"gap_slope_with_pressure_meV_per_GPa": 23.4, "gap_slope_with_log_volume_eV": -0.63, "least_direct_gap_slope_with_log_volume_eV": -0.58, "log_moment_slope_with_log_volume": -0.09, "hydrostatic_bulk_modulus_GPa": 27.1}, "ground_state": {"method": "r²SCAN", "program": "dft", "energy_above_hull_meV_per_atom": 16, "band_gap_eV": 0.96, "magnetic_order": "antiferromagnetic", "kind_of_order_is_decided_in_this_method": false}, "notes_on_the_results": {"notes": ["With 2% less and more volume (steps of 0.02 in ln V), and the shape and atoms relaxed, in the same magnetic order, the pressure changes by +0.57 and −0.51 GPa, which is a bulk modulus of 27.1 GPa. Each 1% of volume changes a by 0.22%, b by 0.19% and c by 0.61%, and the angles too.", "The r²SCAN gap changes by +14 meV when squeezed and by −12 meV when stretched, so dE/d ln V is −0.63 eV and dE/dP is 23.4 meV per GPa.", "The least direct gap changes by +10 meV when squeezed and by −13 meV when stretched, so its dE/d ln V is −0.58 eV and its dE/dP is 21.4 meV per GPa.", "The integral of the spin density's size, which is 0.07 μB per atom, changes by +0.15% when squeezed and by −0.20% when stretched, so d ln m/d ln V is −0.09.", "A slope of under 1 eV in the volume is within the method's error, so even its sign is unsure.", "The remaining notes are on the crystal's structure and ground state.", "Learned potentials relaxed some other structures of this formula and put them higher, and DFT didn't calculate them, so one may still be lower.", "The magnetic order is undecided, since the lowest states are too close to rank with confidence.", "The gap depends on the order: in r²SCAN and on the same k-points, another state, with a net moment of 1.0 μB per formula unit, has a gap that is 0.20 eV narrower.", "Without a U, the gap in r²SCAN of a compound with moments on an open d shell can be several times too narrow."]}, "run_times": {"this_property": ["r²SCAN relaxation in a fixed cell, 7 runs (34 atoms, 100 k-points, spin-polarised): from 1.8 min (4 steps) to 3.6 min (8 steps) on 16 vCPUs (AMD EPYC), summing to 21 min.", "r²SCAN single point with band energies, 3 runs (34 atoms, 100 k-points, bands at 35 k-points, spin-polarised): 57 to 67 s each on 16 vCPUs (AMD EPYC), summing to 3.1 min.", "Together these used 6.4 vCPU-hours."]}}